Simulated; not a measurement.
{"formula": "Cs2PO3F", "space_group": "Pnma", "property": "lattice thermal conductivity", "of": {"temperature_K": 600}, "method": {"name": "the phonons' Boltzmann equation with three-phonon, four-phonon and isotope scattering, and wave-like tunnelling between branches, on forces from r²SCAN", "program": "The DFT code, phono3py 4.13 and FourPhonon 1.3, with our own scripts for the force constants", "known_error": "In our tests near 300 K, some in PBEsol, crystals that were too anharmonic for this method or had imaginary modes came out at 0.3 to 4 times the measured value."}, "notes": ["An element's sites are numbered in the order in which the structure lists them.", "Wavevectors q are in the reciprocal axes of the conventional cell.", "The remaining notes are on the crystal's structure and ground state.", "The gap in r²SCAN is typically 20 to 30% too narrow, by our tests."], "caution": "Some of these results are doubtful; see the notes after them.", "values": {"conductivity_W_per_m_K": null}, "structure": {"cell": {"a": 8.353, "b": 6.374, "c": 11.019}, "sites": [["Cs", "4c", 0.0023, 0.25, 0.213], ["Cs", "4c", 0.3281, 0.25, 0.9167], ["P", "4c", 0.2523, 0.25, 0.5835], ["O", "4c", 0.2021, 0.25, 0.4516], ["O", "8d", 0.2156, 0.0499, 0.6514], ["F", "4c", 0.4498, 0.25, 0.5767]], "relaxed_in": "r²SCAN", "starting_structure": "a measured one from the Crystallography Open Database"}, "ground_state": {"method": "r²SCAN", "program": "dft", "energy_above_hull_meV_per_atom": 0, "magnetic_order": "none"}, "notes_on_the_results": {"notes": ["The conductivity isn't settled, since at 600 K the calculated widths of its phonons are on average 61.0% of their frequencies, counting none as over 100%, and we trust this perturbation theory only up to 8%. Without four-phonon scattering, whose calculated rates are unsure once they are so high, the mean width would be 8.4%. The fitted force constants give no imaginary phonon.", "The solution itself came to 0.83 W/(m K), as a mean over directions. That and the figures below may be far off, and count as no values. In our tests, crystals that were too anharmonic mostly came out at 0.4 to 0.9 times their measured conductivities, but CuI at 4 times. The force constants were fitted to the forces in 50 randomly displaced supercells, with Born charges found by perturbation theory with r²SCAN.", "By direction, the solution came to 0.52 W/(m K) along a, 1.01 along b and 0.94 along c.", "The heat capacity is 1.79 MJ/(m³ K). In displacements as large as classical thermal motion's, the cubic forces are 23% of the harmonic ones. The strongest bonds set that figure, which says little of a loosely held atom. Over all the modes, most of which carry little heat, the phonons' widths are on average 61.0% of their frequencies, and would be 8.4% without four-phonon scattering. Four-phonon collisions make 74% of the scattering of those that carry the heat.", "Half of the heat is carried by phonons below 27 cm⁻¹, and nine tenths below 362, in a spectrum that reaches 1199 and whose widest gap runs from 700 to 991. Half is carried by free paths of over 0.53 nm, in modes that hold 0.51% of the heat capacity. Half is carried by phonons that are faster than 1.5 km/s, and half by those that live longer than 0.47 ps. These medians follow whichever modes still carry the heat, so more scattering can raise them.", "By frequency, in steps of 100 cm⁻¹ from zero, the shares of the heat are 80, 9, 0, 2, 0 and 4%, with 5% above 600. By branch, counted from the lowest at each wavevector, the first 6 carry 10, 29, 19, 3, 2 and 0%, and the other 78 together 37%.", "These are the 8 modes with the largest shares of the heat on this mesh of 175 wavevectors, each with its number of equivalent wavevectors, its frequency, speed and lifetime, and their joint share: branch 3 at q = (0, 0, 1/5), ×2, 20 cm⁻¹, 3.2 km/s, 2.7 ps, 10.7%; branch 2 at q = (1/5, 0, 1/5), ×4, 17 cm⁻¹, 1.6 km/s, 2.2 ps, 5.1%; branch 2 at q = (1/5, 0, 0), ×2, 13 cm⁻¹, 1.6 km/s, 3.4 ps, 5.0%; branch 2 at q = (0, 1/7, 1/5), ×4, 17 cm⁻¹, 1.7 km/s, 2.0 ps, 4.7%; branch 3 at q = (0, 1/7, 0), ×2, 24 cm⁻¹, 2.9 km/s, 0.82 ps, 3.5%; branch 2 at q = (0, 0, 1/5), ×2, 10 cm⁻¹, 1.6 km/s, 2.7 ps, 2.8%; branch 1 at q = (1/5, 1/7, 1/5), ×8, 20 cm⁻¹, 1.5 km/s, 0.65 ps, 2.3%; branch 2 at q = (1/5, 1/7, 0), ×4, 19 cm⁻¹, 1.6 km/s, 0.96 ps, 2.2%. The modes nearest Γ also stand for the longer waves that the mesh misses, so their shares, and those of the lowest frequencies, depend on the mesh. The four-phonon rates are sampled at random, so the lifetime and share of a mode that is scattered mostly that way can be far off.", "It would be 75% higher without four-phonon scattering, the same with one isotope of each element, and the same by relaxation times. Tunnelling between modes gives 96% of it, or 0.79 W/(m K), which is left out of the shares of the heat above. In grains of 100 nm, whose walls scatter every phonon, it is 0.82 W/(m K), or 99% as much. That includes 0.79 W/(m K) of tunnelling, which was calculated again with the walls' scattering added to the modes' widths. Of the heat in those grains, tunnelling aside, half is carried below 28 cm⁻¹ and nine tenths below 363, and the lowest three branches carry 57%. With tunnelling, the conductivity within such a grain is 0.52 W/(m K) along a, 1.01 along b and 0.94 along c. Tunnelling isn't calculated again for the mean values without four-phonon scattering and with one isotope of each element, but is held at 0.79 W/(m K).", "By the fitted force constants, the lowest optical mode at Γ is 33 cm⁻¹, moving the atoms mostly along b, with 61% of its kinetic energy on Cs (37% on Cs1 and 24% on Cs2), 23% on F and 13% on O (12% on O2); and the lowest mode of the waves that double the cell, at q = (0, 0, 1/2), is 23 cm⁻¹, moving the atoms mostly along b, with 71% of its kinetic energy on Cs (36% on Cs1 and 35% on Cs2) and 13% on O. Under 40 cm⁻¹ the fit can be off by tens of cm⁻¹, and can hide a weak instability. A mode can be low because its atoms are heavy, so these shares needn't show which atom is held most loosely.", "At 600 K its phonons are strongly damped. Heat then also shifts their frequencies, which is left out, and can change the value by a third or more. The widths and the four-phonon share may be too high, and the conductivity too low, since the crystal has stiff bonds, with phonons up to 1199 cm⁻¹, and where such bonds swing, as in a molecular ion, this method can overstate four-phonon scattering.", "A separate calculation of its harmonic spectrum, by frozen waves, found no imaginary mode at its own wavevectors."]}, "run_times": {"this_property": ["Drawing of randomly displaced supercells: 2 s on 4 vCPUs (AMD EPYC).", "r²SCAN single point, 54 runs: from 6 s (84 atoms, 2 k-points) to 39 s (140 atoms, 4 k-points) on 16 vCPUs (AMD EPYC), summing to 16 min.", "r²SCAN DFPT permittivity and Born charges with their ground state (28 atoms, 18 k-points, further k-points of its own for the field's response): 28 s on 16 vCPUs (AMD EPYC).", "phono3py and FourPhonon, phonon Boltzmann transport with three-phonon scattering and randomly sampled four-phonon processes, after a fit of force constants to given forces (28 atoms, 175 three-phonon q-points): 4.1 min on 16 vCPUs (AMD EPYC).", "Together these used 5.5 vCPU-hours."]}}